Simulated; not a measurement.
{"formula": "TlIn4Cl5", "space_group": "I4/m", "property": "band gap", "method": {"name": "HSE06, without phonons or spin–orbit coupling, but for the values that name the coupling", "program": "dft", "known_error": "In our tests on 31 oxides and halides of Zn, Cd, Ga, In, Ge, Sn or Sb, HSE06's gap was nearly always narrower than the measured one, by 0.55 eV on average."}, "notes": ["The change that spin–orbit coupling makes to the gap is from HSE06 made self-consistent with it.", "In our tests on five halides of Tl or Pb, HSE06's gap with the coupling was 0.4 to 1.0 eV narrower than the measured one.", "Coordinates of k are in the reciprocal axes of the conventional cell."], "values": {"band_gap_eV": 1.98, "gap_type": "direct", "valence_top_at": "zone-boundary point k = (0.5, 0, 0.5)", "conduction_bottom_at": "zone-boundary point k = (0.5, 0, 0.5)", "least_direct_gap_eV": 1.98, "band_gap_with_spin_orbit_eV": 1.91, "least_direct_gap_with_spin_orbit_eV": 1.91}, "structure": {"cell": {"a": 10.01, "c": 6.322}, "sites": [["Tl", "2a", 0, 0, 0], ["In", "8h", 0.2012, 0.399, 0], ["Cl", "2b", 0, 0, 0.5], ["Cl", "8h", 0.0931, 0.6923, 0]], "relaxed_in": "r²SCAN+rVV10", "starting_structure": "a calculated one from the Alexandria database"}, "ground_state": {"method": "r²SCAN+rVV10", "program": "dft", "energy_above_hull_meV_per_atom": 92, "band_gap_eV": 1.5, "band_gap_with_spin_orbit_eV": 1.43, "magnetic_order": "none"}, "run_times": {"this_property": ["HSE06 single point with band energies, 2 runs (10 atoms, bands at 1 k-point): 11 s (3×3×3 k-mesh) and 21 s (45 k-points) on 16 vCPUs (Intel Xeon).", "HSE06+SOC single point with band energies (10 atoms, 3×3×3 k-mesh, bands at 1 k-point): 68 s on 16 vCPUs (Intel Xeon).", "Together these used 27 vCPU-minutes."]}}